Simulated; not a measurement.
{"series": "The residual resistivity of W (bcc) with I on sites of W", "what_changes": "their number", "about": "These values are gathered from the members' own records, and the series may have further members that aren't given here. A pair of members is compared in the methods that have both. The methods disagree on it if two put it in opposite orders, each by more than any stated margin, and it's otherwise too close to tell if one is within that margin. Signs are counted likewise. A percentage is null where the mean size is within the margin. Agreement between methods doesn't show that they're right.", "quantities": [{"quantity": "the residual resistivity, in µΩ·cm", "methods_and_checks": ["The Kubo–Greenwood formula on plane-wave DFT in VASP, with our own extrapolation from an added scattering rate η to none, in three random supercells of about 200 sites, with their atoms at rest after relaxations by a learned potential and then PBEsol. The cells' scatter leaves a value unsure by several per cent or more, in all the methods alike, so close members' order is unsure. We didn't calculate whether a crystal would hold so much disorder. We compared about 680 of our results with about 3 defects for each 100 sites, in PBEsol, with the dilute limit by another method and program, which they needn't match exactly. In hosts with ample carriers, about 530 defects with no spin gave a median of 0.99 times that limit, with four fifths between 0.78 and 1.22 times, and all between 0.3 and 2.5. Another 70 weak scatterers, whose limit is under 5 µΩ·cm, gave 0.8 to 2.3 times, and 34 that were run with spin 0.2 to 1.9. In semimetals and other hosts with few carriers, 46 gave 0.1 to 3.3 times. That leaves out the cases that we call unresolved and ten whose guests lay in another place, and no larger amount was compared. The functionals share these errors, so their spread is no bound on them. This method narrowly passed its lab check on crystals. r²SCAN (or PBEsol, for three with moments) was off by a factor of 1.32 on average, where our limit for passing is 1.35, against the measured residual resistivities of 21 crystals with 2 to 26% of vacancies or solutes. It gave 0.6 to 1.3 times the measured value, but 3.5 times for one nitride whose perfect crystal is unstable. It put in the right order all ten pairs that differ only in amount, and whose measured values differ by over 20%. None had interstitials or exchanged atoms, and none was of NiAl, TiN, Ru, Mo, Rh or Ir."], "members": [{"member": "3.0 for each 100 of all its sites", "note": "Spin–orbit coupling, which these values lack, raised the resistivity of a lone defect of their sort by 60% in our other runs.", "r²SCAN": 32.4, "PBEsol": 31.9, "LDA": 31.3}, {"member": "6.0 for each 100 of all its sites", "note": "Spin–orbit coupling, which these values lack, raised the resistivity of a lone defect of their sort by 60% in our other runs.", "r²SCAN": 60.6, "PBEsol": 59.1, "LDA": 58.0}], "agreement": {"margin": 2.0, "all methods": {"on_each_member's_sign": {"agree": 2, "disagree": 0}, "on_each_pair's_order": {"agree": 1, "disagree": 0}}, "PBEsol against r²SCAN": {"on_each_member's_sign": {"agree": 2, "disagree": 0}, "on_each_pair's_order": {"agree": 1, "disagree": 0}, "mean_difference": -1.0, "mean_absolute_difference_as_percent_of_the_mean_size": 2.2, "mean_absolute_difference_in_changes_between_members_as_percent_of_their_mean_size": 3.5}, "LDA against r²SCAN": {"on_each_member's_sign": {"agree": 2, "disagree": 0}, "on_each_pair's_order": {"agree": 1, "disagree": 0}, "mean_difference": -1.85, "mean_absolute_difference_as_percent_of_the_mean_size": 4.0, "mean_absolute_difference_in_changes_between_members_as_percent_of_their_mean_size": 5.3}}}]}